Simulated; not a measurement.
{"formula": "MnUO4", "space_group": "Imma", "property": "dielectric response", "method": {"name": "r²SCAN+U (U = 1.7 eV on Mn and 1 eV on uranium) finite displacements for the vibrations and the Born charges, by forces and Berry phases, and HSE06 perturbation theory for the electronic permittivity, at 0 K, in its magnetic order", "program": "dft", "known_error": "In our tests of this method on magnetic insulators in which HSE06 gave a value, most of them with a U, the electronic permittivity was typically 5% from the measured one (12 crystals, whose mean errors reached 10%), and the static one typically 7% (15, many measured at room temperature, whose mean errors reached 21%)."}, "notes": ["Perturbation theory here doesn't take r²SCAN with spin, so the electronic permittivity is HSE06's, on the same structure.", "The indices and the reflectance, at normal incidence, hold well below the gap and above the vibrations, and the polarisability is by Clausius and Mossotti's relation. A single permittivity is a mean over directions, and the single index and the reflectance follow from the mean electronic permittivity. The principal indices are listed lowest first, and the birefringence is their spread.", "Tensors have x along a and y in the plane of a and b, and a Born tensor is that of the atom at its site's listed position, with a row for each direction of the field. An element's sites are numbered in the structure's order.", "The listed frequencies are harmonic, at Γ and transverse, with each degenerate set given once. Stability away from Γ wasn't calculated.", "The values leave out spin–orbit coupling.", "The remaining notes are on the crystal's structure and ground state.", "In our tests on oxides of divalent Mn or Ni, the gap in r²SCAN with a U was mostly too narrow, by up to 1.8 eV.", "With spin–orbit coupling a gap in r²SCAN+U is usually too narrow, so it needn't be nearer the real one than the gap without.", "r²SCAN+U can choose the wrong magnetic order, or give one to a crystal that really has none."], "caution": "Some of these results are doubtful; see the notes after them.", "values": {"static_permittivity": 15.9, "electronic_permittivity": 5.05, "ionic_permittivity": 10.9, "refractive_index": 2.25, "principal_refractive_indices": [2.092, 2.27, 2.369], "birefringence": 0.278, "reflectance_below_the_gap": 0.147, "electronic_polarisability_Å3_per_formula_unit": 10.7, "static_permittivity_tensor": [[19.0, 0, 0], [0, 19.1, 0], [0, 0, 9.67]], "electronic_permittivity_tensor": [[5.15, 0, 0], [0, 5.61, 0], [0, 0, 4.37]], "born_charges_e": [{"site": "Mn", "mean": 2.72, "tensor": [[3.0, 0, 0], [0, 2.42, 0.06], [0, 0, 2.74]]}, {"site": "U", "mean": 6.28, "tensor": [[6.82, 0, 0], [0, 8.21, 0], [0, 0, 3.82]]}, {"site": "O1", "mean": -2.35, "tensor": [[-0.88, 0, 0], [0, -3.91, 0.18], [0, 0.16, -2.26]]}, {"site": "O2", "mean": -2.15, "tensor": [[-4.03, 0, 0.09], [0, -1.41, 0], [0.2, 0, -1.02]]}], "infrared_active_frequencies_cm-1": [139, 161, 180, 183, 219, 226, 247, 286, 309, 395, 403, 471, 487, 575, 704], "permittivity_that_each_adds": [0.05, 3.17, 0.01, 0.1, 0.52, 0.01, 0.55, 0.13, 2.89, 0.0, 1.5, 0.06, 0.6, 1.29, 0.0], "other_optical_frequencies_cm-1": [36, 103, 106, 132, 184, 237, 239, 262, 273, 277, 335, 340, 381, 384, 491, 557, 573, 668], "highest_polar_longitudinal_frequency_cm-1": 778}, "structure": {"cell": {"a": 6.649, "b": 7.007, "c": 6.726}, "sites": [["Mn", "4a", 0, 0, 0], ["U", "4e", 0, 0.25, 0.4823], ["O", "8h", 0, 0.0137, 0.6907], ["O", "8i", 0.2063, 0.25, 0.0188]], "relaxed_in": "r²SCAN+U (U = 1.7 eV on Mn and 1 eV on uranium)", "starting_structure": "a measured one from the Crystallography Open Database"}, "ground_state": {"method": "r²SCAN+U", "program": "dft", "energy_above_hull_meV_per_atom": 17, "magnetic_order": "ferromagnetic"}, "notes_on_the_results": {"notes": ["Of the 10.9 that the ions add to the mean permittivity, 3.17 comes from the vibration at 161 cm⁻¹ (kinetic energy 77% Mn and 17% O), 2.89 from that at 309 cm⁻¹ (83% O) and 1.50 from that at 403 cm⁻¹ (96% O). The polar vibrations' mean frequency, weighted by what each adds and taken over inverse squares, is 237 cm⁻¹.", "The lowest optical vibration's kinetic energy is 82% U and 18% O, and the highest one's 100% O.", "Where the gap without exact exchange is narrow or closed, as it is here, HSE06's electronic permittivity can be far off.", "The structure's symmetry forbids piezoelectricity.", "For comparison, the crystal was relaxed again and calculated wholly in PBEsol, with a U of 3.9 eV on Mn. Its volume there is 0.7% smaller. Its gap on the k-mesh is then 0.95 eV. That gives a mean electronic permittivity of 6.30 and a static one of 17.9, with the lowest vibration at 44 cm⁻¹. That relaxation, and any run in PBEsol with phonons or Berry phases, count in this record's times, but not in its values."]}, "run_times": {"this_property": ["r²SCAN+U finite-difference Γ-point phonons with their ground state (12 atoms, 192 k-points, spin-polarised): 4.0 min on 16 vCPUs (AMD EPYC).", "r²SCAN+U single point with Berry-phase polarisation, 14 runs (12 atoms, 7×7×7 k-mesh, spin-polarised): 42 s to 1.9 min each on 16 vCPUs, summing to 20 min.", "HSE06 single point (12 atoms, 4×4×4 k-mesh, spin-polarised): 1.8 min on 16 vCPUs (AMD EPYC).", "HSE06 DFPT permittivity and Born charges with their ground state (12 atoms, 4×4×4 k-mesh, 4×4×4 k-mesh for the field's response in a reduced basis, 8×8×8 k-mesh for the sum of the electric susceptibility, 2×2×2 k-mesh for the exact exchange in that response, spin-polarised): 37 min on 32 vCPUs (AMD EPYC).", "PBEsol+U single point, 2 runs (12 atoms, spin-polarised): 11 s (4×4×4 k-mesh) and 22 s (256 k-points) on 4 vCPUs (AMD EPYC).", "PBEsol+U relaxation (12 atoms, 108 k-points, spin-polarised, 12 steps): 54 s on 16 vCPUs (AMD EPYC).", "PBEsol+U single point with band energies (12 atoms, 256 k-points, bands at 153 k-points, spin-polarised): 17 s on 16 vCPUs (AMD EPYC).", "PBEsol+U single point with band energies (12 atoms, 256 k-points, bands at 34 k-points, spin-polarised): 36 s on 4 vCPUs (AMD EPYC).", "PBEsol+U DFPT Γ-point phonons, permittivity and Born charges with their ground state (12 atoms, 192 k-points, 384-point k-mesh for the field's response in a reduced basis, 640-point k-mesh for the sum of the electric susceptibility, spin-polarised): 8.5 min on 16 vCPUs (AMD EPYC).", "Together these used 29 vCPU-hours."]}}